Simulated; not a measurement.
{"formula": "BiMn2O5", "space_group": "Pbam", "property": "the elastic constants, and the bulk, shear and Young's moduli", "method": {"name": "small strains, starting from the crystal as relaxed in MS2", "program": "VASP 6.6.1", "run_in": "MS2", "as_run": ["VASP strained the relaxed crystal, in MS2."], "by_quantity": ["bulk modulus: MS2, Hill's mean"], "in_general": "The cell is strained slightly along each independent direction, its atoms are relaxed, and the elastic constants are read from the stresses, in the ground state's own method and magnetic order. The moduli are Hill's means for a dense polycrystal at 0 K. They say how a perfect crystal gives at first, and nothing of when it yields or breaks. Our DFT code, VASP or ABINIT gives the forces and stresses, and our own scripts fit the constants to them. Outside our DFT code they also relax the atoms, and they correct VASP's stress for its cutoff."}, "notes": ["VASP strained the relaxed crystal, in MS2."], "values": {"bulk_modulus_in_GPa": 155, "shear_modulus_in_GPa": 75, "Young's_modulus_in_GPa": 194}, "structure": {"cell": {"a": 7.499, "b": 8.551, "c": 5.717}, "sites": [["Bi", "4g", 0.1541, 0.3324, 0], ["Mn", "4e", 0, 0, 0.2596], ["Mn", "4h", 0.0954, 0.6483, 0.5], ["O", "4f", 0, 0.5, 0.2846], ["O", "4g", 0.1557, 0.0544, 0], ["O", "4h", 0.1473, 0.0718, 0.5], ["O", "8i", 0.1097, 0.7991, 0.2538]], "relaxed_in": "MS2", "starting_structure": "a measured one from the Crystallography Open Database"}, "notes_on_the_results": {"notes": ["Elastic constants in GPa (atoms relaxed under strains of about 1%, x along a and y in the plane of a and b): C₁₁ = 175, C₁₂ = 111, C₁₃ = 96.6, C₂₂ = 320, C₂₃ = 126, C₃₃ = 293, C₄₄ = 83.9, C₅₅ = 77.1, C₆₆ = 71.5.", "A polycrystal, by Hill's mean: bulk modulus 155 GPa, shear modulus 75.2 GPa, Young's modulus 194 GPa, Poisson's ratio 0.29."]}, "run_times": {"this_calculation": ["The learned potential PET-OMat, finite-difference Hessian to precondition DFT's relaxation, 7 runs (64 atoms): 31 to 42 s each on 4 vCPUs (AMD EPYC), summing to 4.5 min.", "VASP, MS2 relaxation in a fixed cell for the elastic constants, 7 runs (64 atoms, 30 k-points, spin-polarised): from 5.0 h (8 steps) to 9.2 h (13 steps) on 32 vCPUs (AMD EPYC), summing to 43 h.", "Together these used 1366 vCPU-hours."]}}